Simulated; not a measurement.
{"formula": "AcBi3S6", "space_group": "P2_1/m", "property": "point defect", "of": {"defect": "S on Bi's site", "site": ["Bi", "2e", 0.3445, 0.25, 0.9042]}, "method": {"name": "r²SCAN+rVV10 supercell at one k-point, searched from several starting structures in PBEsol, corrected for its size, and set against HSE06's band edges", "program": "VASP 6.6.1, with our DFT code for the band edges and the permittivity, and pydefect 0.10.1 for the correction", "known_error": "This sort of defect wasn't checked systematically, but donors' levels deeper than 0.1 eV were 0.4 eV from measured ones on average, and anion vacancies' 0.6 eV; formation energies were 0.5 eV off for Schottky and Frenkel pairs, nearly all in halides, and a like calculation of neutral oxygen vacancies was 0.8 eV off."}, "notes": ["Charges from +1 to −1 were calculated, in a supercell of 60 atoms whose images lie 11.6 Å apart. There, at one mean-value k-point, away from Γ, VASP relaxed 13 defect structures with PBEsol, and then, with r²SCAN+rVV10, the best at each charge that the defect held. A relaxation stops, often at its first step in the second functional, once it is predicted to gain under 4 meV more in the first or 8 meV in the second, and that gain is counted. One that runs out of steps may have up to 50 meV left. The size correction (after Kumagai and Oba) uses a static permittivity of 22 to 51 by axis. Of three sites it is on the one that is lowest at a charge of +1, by 0.11 and 0.13 eV in PBEsol. Its other charges were started only there, and on another site its levels may differ.", "Only the nearest neighbours are listed, so longer bonds may be left out.", "The remaining notes are on the crystal's structure and ground state.", "Without spin–orbit coupling, the gap in r²SCAN+rVV10 of a compound of Pb, Bi or Po can be far wider than the real one, as it is in PbTe and Bi₂Te₃.", "With spin–orbit coupling a gap in r²SCAN+rVV10 is usually too narrow, so it needn't be nearer the real one than the gap without."], "values": {"host_band_gap_eV": 2.04, "stable_charges": [1, -1], "further_charges_may_be_stable": true, "transition_levels": [{"charges": "+1/-1", "above_valence_band_eV": 1.11, "below_conduction_band_eV": 0.93}], "formation_energy_with_fermi_level_at_valence_band_top_eV": {"+1": 1.05, "0": 2.23, "-1": 3.26}, "formation_energy_with_fermi_level_in_mid_gap_eV": 2.07, "growth_for_these_energies": {"favours_the_defect": "most", "chemical_potentials_from_elements_at_0_K_eV": {"S": -0.33, "Bi": -0.64}, "in_equilibrium_with": ["solid Bi₂S₃ from the Materials Project", "solid AcS₂ (structure by analogy)"]}, "opposite_growth": {"chemical_potentials_from_elements_at_0_K_eV": {"S": -0.77, "Bi": 0.0}, "in_equilibrium_with": ["elemental Bi", "solid Ac₂S₃ (structure by analogy)"], "adds_to_formation_energy_eV": 1.08}, "capture_of_a_carrier": {"charge_before": -1, "captures": "hole", "zero_phonon_line_eV": 1.03, "relaxation_energy_eV": 0.4, "mean_phonon_energy_meV": 21, "huang_rhys_factor": 19.4, "classical_barrier_to_nonradiative_capture_eV": 0.25, "emission_peak_if_radiative_eV": 0.63, "emission_width_at_300_K_eV": 0.35}}, "structure": {"cell": {"a": 11.604, "b": 4.088, "c": 11.766, "beta": 107.63}, "sites": [["Bi", "2e", 0.0551, 0.25, 0.1645], ["Bi", "2e", 0.3445, 0.25, 0.9042], ["Bi", "2e", 0.814, 0.25, 0.5206], ["Ac", "2e", 0.4545, 0.25, 0.3059], ["S", "2e", 0.0256, 0.25, 0.3835], ["S", "2e", 0.0996, 0.25, 0.9259], ["S", "2e", 0.3816, 0.25, 0.5353], ["S", "2e", 0.5745, 0.25, 0.8969], ["S", "2e", 0.6994, 0.25, 0.2486], ["S", "2e", 0.7572, 0.25, 0.7247]], "relaxed_in": "r²SCAN+rVV10", "starting_structure": "a calculated one from the Open Quantum Materials Database"}, "ground_state": {"method": "r²SCAN+rVV10", "program": "our DFT code", "energy_above_hull_meV_per_atom": 0, "magnetic_order": "none"}, "notes_on_the_results": {"notes": ["Aligned by the mean electrostatic potential, HSE06's valence-band top lies 0.29 eV below r²SCAN+rVV10's, and its conduction-band bottom 0.11 eV above r²SCAN+rVV10's, whose gap is 1.64 eV with the supercell's settings. These values leave out spin–orbit coupling, which narrows the ground state's gap by 0.62 eV. Unless it is said below, a deep level stays put while those edges move, so its depth changes by that edge's shift.", "The level (+1/−1) takes more than one electron at once, but there the charge 0 lies 0.08 eV higher, so near that a negative U isn't shown.", "At a charge of +1, it has 3 S at 2.06 to 2.12 Å, where Bi had 6 S at 2.67 to 3.03 Å (of which 3 S are now 3.30 to 3.41 Å away), and lies 0.6 Å off the site. At a charge of −1, it has 2 S at 2.03 to 2.10 Å, where Bi had 6 S at 2.67 to 3.03 Å (of which 4 S are now 3.09 to 3.75 Å away), and lies 0.8 Å off the site.", "At a charge of −1 the defect can capture a hole from the valence-band top, which frees 1.03 eV. The atoms then move, by 4.2 amu^½ Å in mass-weighted distance, and give 0.40 eV to phonons, so the emission peaks at 0.63 eV. Of that relaxation, 0.12 eV is the correction for the cell's size, mostly for the ions' polarisation beyond it. The motion and its forces are only those within the cell. By the forces that set off that motion, the phonons' mean energy is 21 meV, and so the Huang–Rhys factor is 19. That makes the band 0.21 eV wide at half its height in the cold, and 0.35 eV at 300 K. The two states' parabolas cross 0.25 eV up, which is the classical barrier to capture without light. Any error in HSE06's gap passes into these energies. This capture is at the level (0/−1), 1.03 eV above the valence-band top and 1.01 eV below the conduction-band bottom. That isn't among the levels above, since the state at a charge of 0 misses being stable by 0.08 eV where it comes nearest. In that state, with one unpaired electron and 68% of the atoms' spin on two S, it has 3 S at 2.02 to 2.83 Å, where Bi had 6 S at 2.67 to 3.03 Å (of which 3 S are now 3.25 to 3.53 Å away), and lies 0.6 Å off the site. Stiff modes rule the phonons' mean energy, so the Huang–Rhys factor is a lower bound. In our tests in GaN, this method's emission peaks were 0.15 to 0.9 eV too low."]}, "run_times": {"this_property": ["Our DFT code, r²SCAN single point, 2 runs (20 atoms): 63 s (18 k-points) and 72 s (84 k-points) on 4 vCPUs (Intel Xeon).", "Our DFT code, r²SCAN single point with band energies, 3 runs (20 atoms, 18 k-points): from 47 s (bands at 35 k-points) to 75 s (bands at 67 k-points) on 4 vCPUs (Intel Xeon), summing to 3.2 min.", "Our DFT code, r²SCAN single point with band energies (20 atoms, 48 k-points, bands at 4 k-points): 26 s on 16 vCPUs (Intel Xeon).", "Our DFT code, HSE06 single point with band energies (20 atoms, 15 k-points, bands at 3 k-points): 1.9 min on 32 vCPUs (Intel Xeon).", "Our DFT code, r²SCAN DFPT Γ-point phonons, permittivity and Born charges with their ground state (20 atoms, 36 k-points, 144-point k-mesh for the field's response in a reduced basis): 36 min on 16 vCPUs (Intel Xeon).", "Our DFT code, r²SCAN DFPT permittivity and Born charges with their ground state (20 atoms, 120 k-points, 384-point k-mesh for the field's response in a reduced basis): 20 min on 16 vCPUs (Intel Xeon).", "pydefect, finite-size charge corrections, 13 runs: 2 to 3 s each on 4 vCPUs (AMD EPYC), summing to 30 s.", "Its runs, timed or not, include those on the perfect crystal, and any on an element, but not those behind its hull of competing phases."]}}